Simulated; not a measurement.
{"formula": "K4CdP2", "space_group": "R-3m", "property": "quasiparticle band gap", "method": {"name": "G₀W₀ from r²SCAN, without phonons or spin–orbit coupling, but for the values that name the coupling", "program": "dft", "known_error": "In our tests on 44 semiconductors without heavy atoms, none an oxide, G₀W₀ from r²SCAN missed the measured band gap by 0.15 eV on average, and was more often too wide."}, "notes": ["For the gap with spin–orbit coupling, each band edge is moved as the coupling moves it in r²SCAN.", "The DFT code gives the quasiparticle levels, and our own scripts extrapolate them in plane waves and k-points and interpolate them onto a denser mesh of k-points.", "Coordinates of k are in the reciprocal axes of the conventional cell."], "values": {"band_gap_eV": 1.96, "gap_type": "indirect", "valence_top_at": "zone-boundary point k = (0, 0.5, 1)", "conduction_bottom_at": "Γ", "least_direct_gap_eV": 2.06, "least_direct_gap_at": "Γ", "numerical_error_eV": 0.06, "quasiparticle_weight_at_valence_top": 0.72, "quasiparticle_weight_at_conduction_bottom": 0.79, "gap_between_the_same_states_in_r²SCAN_eV": 1.21, "gap_between_the_same_states_with_bare_exchange_eV": 6.1, "band_gap_with_spin_orbit_eV": 1.97, "least_direct_gap_with_spin_orbit_eV": 2.04}, "structure": {"cell": {"a": 5.64, "c": 26.948}, "sites": [["K", "6c", 0, 0, 0.2079], ["K", "6c", 0, 0, 0.3925], ["Cd", "3a", 0, 0, 0], ["P", "6c", 0, 0, 0.0887]], "relaxed_in": "r²SCAN+rVV10", "starting_structure": "a calculated one from the Materials Project"}, "ground_state": {"method": "r²SCAN+rVV10", "program": "dft", "energy_above_hull_meV_per_atom": 0, "band_gap_eV": 1.14, "magnetic_order": "none"}, "notes_on_the_results": {"notes": ["G₀W₀ starts from r²SCAN without rVV10, whose gap on this structure is 1.21 eV.", "On 49 k-points, with the screening and the empty bands cut off at 100 eV, G₀W₀'s gap is an unconverged 1.89 eV. Extrapolating the mesh, from 32 and 49 points, changes that by 0.00 eV. Extrapolating the basis, by runs with harder PAW files and cutoffs of up to 260 eV on a coarser mesh, and by a remainder that is fitted to higher cutoffs in small cells, changes it by +0.08 eV. An edge lies between the mesh's points, where the correction is interpolated. The numerical error is about ±0.06 eV, mostly from the basis.", "Spin–orbit coupling changes r²SCAN's gap by under 0.02 eV."]}, "run_times": {"this_property": ["G₀W₀@r²SCAN quasiparticle energies with their ground state, 4 runs (7 atoms): from 13 s (4 k-points, 595 bands, 100 eV screening cutoff) to 49 s (32 k-points, 595 bands, 100 eV screening cutoff) on 4 vCPUs (Intel Xeon), summing to 2.0 min.", "G₀W₀@r²SCAN quasiparticle energies with their ground state, 2 runs (7 atoms): 9 s (49 k-points, 595 bands, 100 eV screening cutoff) and 24 s (4 k-points, 2,389 bands, 260 eV screening cutoff) on 16 vCPUs (AMD EPYC).", "r²SCAN+rVV10 single point with band energies (7 atoms, 32 k-points, bands at 11 k-points): 9 s on 4 vCPUs (Intel Xeon).", "r²SCAN single point, 2 runs (7 atoms): 6 s (32 k-points) and 9 s (196 k-points) on 4 vCPUs (AMD EPYC).", "r²SCAN single point with band energies, 2 runs (7 atoms, 32 k-points): 7 s (bands at 21 k-points) and 8 s (bands at 47 k-points) on 4 vCPUs (AMD EPYC).", "r²SCAN+SOC single point with band energies (7 atoms, 32 k-points, with a search for the band edges over many further k-points): 8 s on 16 vCPUs (Intel Xeon).", "Together these used 22 vCPU-minutes."]}}